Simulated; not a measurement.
{"guest": "Zr", "face": "Cu(110)", "about": "Zr in place of Cu, from the face inwards. That bears on whether it gathers at the face of a growing film of Cu, or is buried in it.", "method": "Plane-wave PAW DFT in VASP 6.6.1, with its usual datasets at 450 eV. rev-vdW-DF2 made the structures, from the proposals of the learned potential PET-MAD. RPBE, BEEF-vdW and r²SCAN+rVV10 are single points on those, with all lengths scaled to each one's own lattice. The face is an ideal one, in a small cell with no other defect, and energies are electronic unless they say otherwise. The slab is Cu54, 10.1 Å thick with its lowest 18 atoms held, in a cell of 0.55 nm² by 23.7 Å. Its k-mesh is 3×3 for structures and 7×7 for energies, which are extrapolated from a Gaussian smearing of 0.2 eV, and have a dipole correction. The slab's runs have no spin, and each state was tested for a magnet from one start in rev-vdW-DF2. Against rev-vdW-DF2's, lengths are +2.0% in RPBE, +1.6% in BEEF-vdW, -1.0% in r²SCAN+rVV10. The guest is counted from solid Zr, and the atom that it replaces from solid Cu.", "search": "One Cu atom was replaced in each of 4 of its planes. At each site, PET-MAD relaxed 32 starts up to 1.5 Å off the site, and DFT the lowest one or two that stayed within 2.4 Å of it and left the other atoms on theirs. Any structure in which whole planes of the film had slid was set aside, even if lower, since these values are for the unfaulted film. The guest may be lower between the atoms, on top of the face, or where a neighbour has filled the site, none of which is sought here, and nor is any barrier.", "known_errors": ["Our check against measurements, mostly quoted ones, had only lone atoms in pure metals, with no halogen and only two on a lattice site. It added the interstitials' zero-point energies. For the deepest H's energy against the enthalpy of solution in the bulk, in 14 cases (H), rev-vdW-DF2 was off by a mean 0.11 eV (24% of their mean size), and by 21% in the changes between them, which met our mark. The first figure is 42% in RPBE, 52% in BEEF-vdW and 23% in r²SCAN+rVV10. For the face's state against the deepest, beside the enthalpy of segregation, in 15 cases (C, S, Si and H), rev-vdW-DF2 was off by a mean 0.29 eV (23% of their mean size), and by 56% in the changes between them, which missed our mark. The first figure is 25% in RPBE, 25% in BEEF-vdW and 30% in r²SCAN+rVV10. Those on a lattice site were off by 0.70 eV (50%) and 0.75 eV (79%), against measurements that we had marked beforehand as weak.", "In random samples, the differences between a case's states and tops moved by a mean 0.01 eV (1% of their mean size) and at most 0.10 eV, in 174 cases, with two more k-points each way in rev-vdW-DF2. Lone atoms' formation energies then moved by a mean 0.01 eV (1% of their mean size) and at most 0.14 eV, in 171 cases. The Bader charges' grid wasn't tested.", "Our DFT code, a second code with its own datasets, differed on the energies between states and tops by a mean 0.02 eV (1% of their mean size) and at most 0.14 eV, in 122 cases, and in r²SCAN+rVV10 by a mean 0.02 eV (1% of their mean size) and at most 0.15 eV, in 122 cases. It didn't repeat the formation energies.", "On lattice sites, a larger slab moved those differences in rev-vdW-DF2 by a mean 0.11 eV (13% of their mean size) and at most 0.53 eV, in 18 cases, and the formation energies by a mean 0.09 eV (5% of their mean size) and at most 0.59 eV, in 20 cases.", "Between the atoms, a larger slab moved those differences in rev-vdW-DF2 by a mean 0.08 eV (4% of their mean size) and at most 0.37 eV, in 9 cases, and the formation energies by a mean 0.05 eV (4% of their mean size) and at most 0.20 eV, in 9 cases.", "With three times the starts, on the same potential, 1 of 119 states and 1 of 15 tops were new or over 0.05 eV lower."], "sites": [{"site_under_the_outermost_atoms_Å": 0.0, "the_guest_lies": "in the site", "formation_energy_eV": {"rev-vdW-DF2": 0.35, "RPBE": 0.52, "BEEF-vdW": 0.62, "r²SCAN+rVV10": 0.26, "range": "0.36 eV, 82% of their mean size", "signs": "agree"}, "energy_over_that_at_3.7_Å_eV": {"rev-vdW-DF2": -0.09, "RPBE": 0.09, "BEEF-vdW": 0.17, "r²SCAN+rVV10": -0.4, "range": "0.57 eV, 304% of their mean size", "signs": "differ"}, "in_rev-vdW-DF2": {"move_off_the_site_Å": 0.35, "height_over_the_clean_face's_outermost_atoms_Å": 0.35, "nearest_neighbours_Å": {"Cu": [2.63, 2.64, 2.68, 2.68, 2.68, 2.68, 2.75]}, "bader_charge_e": 1.23, "largest_move_of_a_film_atom_Å": 0.07, "it_and_its_neighbours_Å": "Zr 0.00 0.00 0.35; Cu -0.87 2.46 -0.01; Cu 0.87 -2.46 -0.01; Cu 1.28 1.82 -1.15; Cu -1.28 -1.82 -1.14; Cu -2.14 0.62 -1.14; Cu 2.14 -0.62 -1.15; Cu 0.00 0.00 -2.40"}}, {"site_under_the_outermost_atoms_Å": 1.2, "the_guest_lies": "in the site", "formation_energy_eV": {"rev-vdW-DF2": 0.1, "RPBE": 0.17, "BEEF-vdW": 0.22, "r²SCAN+rVV10": 0.22, "range": "0.12 eV, 68% of their mean size", "signs": "agree"}, "energy_over_that_at_3.7_Å_eV": {"rev-vdW-DF2": -0.34, "RPBE": -0.26, "BEEF-vdW": -0.23, "r²SCAN+rVV10": -0.44, "range": "0.21 eV, 66% of their mean size", "signs": "agree"}, "in_rev-vdW-DF2": {"move_off_the_site_Å": 0.31, "height_over_the_clean_face's_outermost_atoms_Å": -0.85, "nearest_neighbours_Å": {"Cu": [2.6, 2.6, 2.65, 2.65, 2.66, 2.66, 2.74, 2.74, 2.74, 2.74, 2.85]}, "bader_charge_e": 1.36, "largest_move_of_a_film_atom_Å": 0.32, "it_and_its_neighbours_Å": "Zr 0.00 0.00 -0.85; Cu 0.87 -2.45 -1.00; Cu -0.87 2.45 -1.00; Cu 1.48 1.93 0.20; Cu -1.48 -1.93 0.20; Cu 2.37 -0.57 0.20; Cu -2.38 0.57 0.20; Cu 1.25 1.82 -2.46; Cu -1.26 -1.83 -2.46; Cu 2.14 -0.62 -2.45; Cu -2.14 0.62 -2.44; Cu 0.00 0.00 -3.70"}}, {"site_under_the_outermost_atoms_Å": 2.5, "the_guest_lies": "in the site", "formation_energy_eV": {"rev-vdW-DF2": 0.16, "RPBE": 0.13, "BEEF-vdW": 0.17, "r²SCAN+rVV10": 0.34, "range": "0.21 eV, 105% of their mean size", "signs": "agree"}, "energy_over_that_at_3.7_Å_eV": {"rev-vdW-DF2": -0.28, "RPBE": -0.31, "BEEF-vdW": -0.28, "r²SCAN+rVV10": -0.31, "range": "0.03 eV, 10% of their mean size", "signs": "agree"}, "in_rev-vdW-DF2": {"move_off_the_site_Å": 0.14, "height_over_the_clean_face's_outermost_atoms_Å": -2.33, "nearest_neighbours_Å": {"Cu": [2.57, 2.61, 2.61, 2.64, 2.64, 2.66, 2.66, 2.68, 2.68, 2.68, 2.68, 2.71]}, "bader_charge_e": 1.36, "largest_move_of_a_film_atom_Å": 0.23, "it_and_its_neighbours_Å": "Zr 0.00 0.00 -2.33; Cu -0.01 0.00 0.23; Cu 0.88 -2.46 -2.45; Cu -0.88 2.46 -2.45; Cu -1.34 -1.86 -1.02; Cu 1.33 1.87 -1.01; Cu 2.22 -0.60 -1.00; Cu -2.22 0.60 -1.01; Cu 1.31 1.86 -3.74; Cu 2.20 -0.62 -3.74; Cu -1.32 -1.86 -3.74; Cu -2.20 0.62 -3.74; Cu 0.00 0.00 -5.04"}}, {"site_under_the_outermost_atoms_Å": 3.7, "the_guest_lies": "in the site", "formation_energy_eV": {"rev-vdW-DF2": 0.44, "RPBE": 0.43, "BEEF-vdW": 0.45, "r²SCAN+rVV10": 0.65, "range": "0.22 eV, 45% of their mean size", "signs": "agree"}, "in_rev-vdW-DF2": {"move_off_the_site_Å": 0.11, "height_over_the_clean_face's_outermost_atoms_Å": -3.63, "nearest_neighbours_Å": {"Cu": [2.61, 2.61, 2.66, 2.66, 2.66, 2.66, 2.66, 2.67, 2.67, 2.67, 2.69, 2.69]}, "bader_charge_e": 1.36, "largest_move_of_a_film_atom_Å": 0.23, "it_and_its_neighbours_Å": "Zr 0.00 0.00 -3.63; Cu 0.87 -2.46 -3.68; Cu -0.88 2.46 -3.68; Cu 2.24 -0.61 -2.32; Cu -1.35 -1.88 -2.31; Cu 1.34 1.88 -2.31; Cu -2.24 0.61 -2.32; Cu -1.31 -1.86 -5.01; Cu 1.31 1.87 -5.01; Cu 2.20 -0.62 -5.01; Cu -2.20 0.62 -5.01; Cu 0.00 0.00 -6.32; Cu 0.00 0.00 -0.93"}}], "run_times": ["rev-vdW-DF2 single points on a crystal at several volumes in VASP, 2 runs (1 to 2 atoms): 289 to 406 s each on 16 vCPUs (AMD EPYC, Intel Xeon).", "RPBE single points on a crystal at several volumes in VASP, 2 runs (1 to 2 atoms): 24 to 52 s each on 16 vCPUs (AMD EPYC, Intel Xeon).", "BEEF-vdW single points on a crystal at several volumes in VASP, 2 runs (1 to 2 atoms): 333 to 356 s each on 16 vCPUs (AMD EPYC, Intel Xeon).", "r²SCAN+rVV10 single points on a crystal at several volumes in VASP, 2 runs (1 to 2 atoms): 81 to 272 s each on 16 vCPUs (AMD EPYC).", "a search with the learned potential PET-MAD, 5 runs (54 atoms): 37 to 81 s each on 16 vCPUs (AMD EPYC, Intel Xeon).", "rev-vdW-DF2 relaxation of a slab in VASP, with the learned potential PET-MAD choosing the steps, 6 runs (54 atoms): 456 to 1,479 s each on 16 vCPUs (AMD EPYC, Intel Xeon).", "rev-vdW-DF2 single point on a slab in VASP, with Bader's charges by critic2, 5 runs (54 atoms): 1,094 to 1,285 s each on 16 vCPUs (AMD EPYC, Intel Xeon).", "RPBE, BEEF-vdW and r²SCAN+rVV10 single points on a slab in VASP, 5 runs (54 atoms): 4,785 to 9,417 s each on 16 vCPUs (AMD EPYC, Intel Xeon).", "rev-vdW-DF2 test for spin in VASP, 5 runs (54 atoms): 985 to 2,886 s each on 16 vCPUs (AMD EPYC, Intel Xeon)."]}